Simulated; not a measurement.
{"property": "how strain changes a hop's barrier", "host": "fluorite-type CaF2", "formula": "CaF2", "defect": "an interstitial Ag", "symbol": "Ag_i", "method": "Plane-wave PAW DFT, in a supercell of 120 sites with one k-point away from Γ, Gaussian smearing of 0.01 eV and no symmetry, at 0 K and without vibrations, dispersion or spin–orbit coupling. The starts are the lowest form and the highest saddle of the lowest path for long-range travel that a search with elastic bands had found in r²SCAN, without strain and with an older build. r²SCAN relaxed the atoms to 0.005 eV/Å without strain, and to 0.01 at each strain of the series. The saddle, to twice those forces, came from a minimum-mode search that tested its curvature and order once but not its ends, and was mostly followed by relaxations across that mode and our own Newton steps along it. HSE06 and PBEsol each moved the atoms again, without strain. Each method has its own lattice and elastic constants, and its cutoff's middle is 570 eV in r²SCAN, 510 eV in HSE06 and 510 eV in PBEsol. Each relaxed cell was searched for lower electronic states, with an open shell's net spin held. A strained one starts from the unstrained structure and magnetic order, so another form may come lower under strain. Dipoles come from the stress less the perfect supercell's, averaged over the defect's own symmetry.", "known_error": "This kind missed its check against measurements. The main methods missed five measured migration volumes, all small, by 93% of their mean size on average. Only one was in a host with a gap, germanium, where r²SCAN has the right sign but over twice the size. No saddle's anisotropy was checked. A migration volume can depend on the supercell's size, mostly in oxides and Ge. In r²SCAN a larger supercell changed 13 of 77 migration volumes by over 10% and 0.5 Å³, with a median of 19% among those. Ten of them were among the 32 in oxides, and two among the five in Ge.", "definitions": "Strain and stress are positive in tension. The conventional cell's a lies along x and its b in the plane of x and y, and tensors are listed as xx, yy, zz, yz, xz and xy. The elastic dipole is minus the formation energy's slope in the strain, with the atoms' chemical potentials fixed. The relaxation volume is that energy's slope in the pressure, where 1 Å³ is 6.24 meV/GPa. It's the crystal's change of volume at a fixed number of sites. An atom's listed neighbours are only its nearest, and may leave out bonds that are over about a tenth longer. The barrier is the saddle's energy over the lowest form's, which needn't lie beside it, and leaves out the defect's formation. The migration dipole is the saddle's less the mean over the lowest form's orientations, and a positive migration volume means that pressure raises the barrier. Under biaxial strain the crystal is a film on the named plane with a free face, and under uniaxial stress a bar along the named direction with free sides, both by linear elasticity. Slopes are for the printed orientation under each equivalent plane or direction. The series takes at each sign the one that lowers the energy most, as if the defect could turn, and does so for the form and the saddle separately, so it gives the easiest copy of this hop, which needn't be enough for long-range travel. The barrier's slopes hold only while a strain splits the lowest form's orientations by less than kT.", "notes": ["This charge needn't be the stable one at a given Fermi level.", "All the methods share a supercell and k-point that needn't have the host's symmetry. Where an unpaired electron has nearly equal orbitals to choose from, that can pick one or turn the dipole.", "At a biaxial strain of +2% in r²SCAN, the saddle may have changed its form, as an atom moved 0.37 Å."], "host_crystal": {"space_group": "Fm-3m", "a_b_c_Å": {"r²SCAN": [5.438, 5.438, 5.438], "HSE06": [5.468, 5.468, 5.468], "PBEsol": [5.42, 5.42, 5.42]}, "volume_per_atom_Å3": {"r²SCAN": 13.4, "HSE06": 13.62, "PBEsol": 13.27}, "bulk_modulus_GPa": {"r²SCAN": 89, "HSE06": 83, "PBEsol": 86}, "elastic_constants_in_r²SCAN_GPa": {"C11": 172, "C12": 48, "C44": 35}, "band_gap_eV": {"r²SCAN": 8.03, "HSE06": 9.34, "PBEsol": 7.24}, "gap_under_pressure_meV_per_GPa": {"r²SCAN": 67.1, "HSE06": 76.0, "PBEsol": 67.5}}, "lowest_form": {"charge": 0, "net_spin_μB": 1, "structure_in_r²SCAN": {"point_group_within_0.04_Å": "m-3m", "in_words": "One Ag lies between the sites, with 8 F at 2.51 Å and 6 Ca at 2.84 Å. The largest moments, in μB, are 0.40 on Ag.", "nearest_atoms_Å": ["Ag 0.00 0.00 0.00", "F 1.45 -1.45 1.45", "F 1.45 1.45 1.45", "F -1.45 -1.45 -1.45", "F -1.45 1.45 -1.45", "F -1.45 -1.45 1.45", "F 1.45 -1.45 -1.45", "F -1.45 1.45 1.45", "F 1.45 1.45 -1.45", "Ca 2.84 0.00 0.00", "Ca -2.84 0.00 0.00", "Ca 0.00 2.84 0.00", "Ca 0.00 0.00 -2.84", "Ca 0.00 0.00 2.84", "Ca 0.00 -2.84 0.00"]}, "Bader_charges_and_volumes_in_r²SCAN": "Ag +0.18 e and 16.2 Å³; the perfect host's Ca +1.69 e and 11.3 Å³; the perfect host's F -0.85 e and 14.4 Å³", "elastic_dipole_eV": {"r²SCAN": [13.7, 13.7, 13.7, 0.0, 0.0, 0.0], "HSE06": [13.8, 13.8, 13.8, 0.0, 0.0, 0.0], "PBEsol": [13.2, 13.2, 13.2, 0.0, 0.0, 0.0]}, "relaxation_volume_Å3": {"r²SCAN": 24.6, "HSE06": 26.4, "PBEsol": 24.4}}, "saddle": {"charge": 0, "net_spin_μB": 1, "structure_in_r²SCAN": {"point_group_within_0.04_Å": "1", "in_words": "One Ag has 1 F at 2.34 Å, 2 F at 2.49 to 2.50 Å, 4 Ca at 2.61 to 2.82 Å and 2 F at 2.76 to 2.80 Å, and lies 0.34 Å from a site of F, which in the perfect crystal has 4 neighbours at a mean 2.35 Å. One F lies between the sites, with 1 Ag at 2.34 Å, 3 F at 2.44 to 2.45 Å, 3 Ca at 2.54 to 2.67 Å and 4 F at 2.61 to 2.66 Å. The host's other largest moves are Ca by 0.49 Å, Ca by 0.35 Å and Ca by 0.35 Å. The largest moments, in μB, are 0.45 on Ag.", "nearest_atoms_Å": ["F 0.73 -0.72 -0.57", "Ag -0.73 0.72 0.57", "F 2.38 0.59 0.67", "F -0.59 -2.37 0.66", "F -0.55 0.54 -2.23", "F -3.21 0.52 0.69", "F -0.51 3.21 0.69", "Ca 1.02 -1.02 1.94", "Ca -2.09 2.10 2.31", "F 2.35 -2.34 0.68", "Ca 1.15 1.87 -0.95", "F -0.52 -2.37 -2.24", "F 2.37 0.54 -2.23", "F 2.27 -2.24 -2.11", "Ca -1.87 -1.15 -0.96", "F -0.54 0.55 3.31"]}, "Bader_charges_and_volumes_in_r²SCAN": "Ag +0.11 e and 21.9 Å³; F -0.81 e and 11.4 Å³", "elastic_dipole_eV": {"r²SCAN": [14.0, 13.8, 13.2, 2.2, -2.1, 0.1], "HSE06": [14.5, 14.3, 14.1, 3.0, -2.8, -1.0], "PBEsol": [13.6, 13.5, 13.1, 2.5, -2.3, -0.5]}, "relaxation_volume_Å3": {"r²SCAN": 24.5, "HSE06": 27.5, "PBEsol": 24.9}}, "hop": {"largest_moves_between_its_ends": "Ag by (0.0, -2.7, 2.7) Å", "barrier_eV": {"r²SCAN": 0.96, "HSE06": 0.97, "PBEsol": 1.0}, "migration_dipole_eV": {"r²SCAN": [0.2, 0.1, -0.5, 2.2, -2.1, 0.1], "HSE06": [0.8, 0.6, 0.3, 3.0, -2.8, -1.0], "PBEsol": [0.5, 0.3, 0.0, 2.5, -2.3, -0.5]}, "migration_volume_Å3": {"r²SCAN": -0.1, "HSE06": 1.1, "PBEsol": 0.5}, "slopes_of_the_barrier": {"meV_per_%_of_biaxial_strain": {"(0 0 1)": {"r²SCAN": -6, "HSE06": -12, "PBEsol": -8}, "(0 1 0)": {"r²SCAN": 3, "HSE06": -8, "PBEsol": -3}, "(1 0 0)": {"r²SCAN": 5, "HSE06": -5, "PBEsol": 0}}, "meV_per_%_of_strain_under_uniaxial_stress": {"[1 1 0]": {"r²SCAN": -3, "HSE06": 12, "PBEsol": 5}, "[1 -1 0]": {"r²SCAN": 0, "HSE06": -18, "PBEsol": -9}, "[1 0 -1], [0 1 1]": {"r²SCAN": -30, "HSE06": -44, "PBEsol": -36}, "[1 0 1]": {"r²SCAN": 32, "HSE06": 40, "PBEsol": 34}, "[0 1 -1]": {"r²SCAN": 34, "HSE06": 43, "PBEsol": 37}}}, "classical_rates_with_an_assumed_prefactor_of_1e13_per_s": {"at_400_°C": {"log10_of_hops_per_s": {"r²SCAN": 5.8, "HSE06": 5.7, "PBEsol": 5.5}, "factor_at_1_GPa_of_pressure": {"r²SCAN": 1.0, "HSE06": 0.89, "PBEsol": 0.95}, "range_of_the_methods_in_decades": 0.3}}}, "agreement_of_the_methods": "Each of the defect's volumes and slopes has 3 methods. Of the 9 that aren't close to zero, they differ on the sign of 2 (the migration volume and the uniaxial slope for the barrier on [1 1 0]), and their range is a median 32% of the largest size.", "series_in_r²SCAN": {"hydrostatic_pressure": {"volume_change_%": [-1.5, 0.0, 1.5], "pressure_GPa": [1.39, 0.0, -1.29], "lowest_form": {"change_in_formation_energy_meV": [210, 0, -202], "mean_distance_from_Ag_to_its_8_nearest_F_Å": [2.499, 2.512, 2.524]}, "saddle": {"change_in_formation_energy_meV": [206, 0, -204], "mean_distance_from_Ag_to_its_3_nearest_F_Å": [2.455, 2.447, 2.449]}, "barrier_eV": [0.958, 0.962, 0.96]}, "biaxial_strain_on_(0 0 1)_unless_another_is_named": {"strain_%": [-2.0, -1.0, 0.0, 1.0, 2.0], "stress_GPa": [-4.1, -1.99, 0.0, 1.87, 3.64], "volume_change_per_unit_strain": 1.44, "lowest_form": {"change_in_formation_energy_meV": [407, 200, 0, -194, -384], "mean_distance_from_Ag_to_its_8_nearest_F_Å": [2.487, 2.499, 2.512, 2.525, 2.538]}, "saddle": {"plane": ["(1 0 0)", "(1 0 0)", null, "(0 0 1)", "(0 0 1)"], "change_in_formation_energy_meV": [352, 183, 0, -208, -416], "mean_distance_from_Ag_to_its_3_nearest_F_Å": [2.473, 2.477, 2.447, 2.471, 2.549]}, "barrier_eV": [0.907, 0.944, 0.962, 0.948, 0.93]}, "uniaxial_stress_along_[1 1 0]_unless_another_is_named": {"strain_%": [-1.0, 0.0, 1.0], "stress_GPa": [-1.04, 0.0, 1.02], "volume_change_per_unit_strain": 0.38, "lowest_form": {"change_in_formation_energy_meV": [53, 0, -51], "mean_distance_from_Ag_to_its_8_nearest_F_Å": [2.509, 2.512, 2.515]}, "saddle": {"direction": ["[0 1 -1]", null, "[0 1 1]"], "change_in_formation_energy_meV": [12, 0, -92], "mean_distance_from_Ag_to_its_3_nearest_F_Å": [2.459, 2.447, 2.457]}, "barrier_eV": [0.921, 0.962, 0.921]}}, "run_times": ["r²SCAN relaxation and search for lower states of the perfect supercell, in the DFT code (120 atoms): 142 s on 8 vCPUs (AMD EPYC).", "r²SCAN relaxation and search for lower states, in the DFT code (121 atoms): 273 s on 8 vCPUs (AMD EPYC 9755).", "r²SCAN relaxations and searches for lower states under strain of the perfect supercell, in the DFT code, 6 runs (120 atoms): 169 to 354 s each on 8 vCPUs (AMD EPYC).", "r²SCAN relaxations and searches for lower states under strain, in the DFT code (121 atoms): 1,750 s on 8 vCPUs (AMD EPYC 9755).", "r²SCAN saddle search and search for lower states, in the DFT code (121 atoms): 1,842 s on 8 vCPUs (AMD EPYC 9755).", "r²SCAN saddle searches and searches for lower states under strain, in the DFT code (121 atoms): 4,562 s on 8 vCPUs (AMD EPYC 9755).", "HSE06 relaxation and search for lower states of the perfect supercell, in the DFT code (120 atoms): 22 s on one H200.", "HSE06 relaxation and search for lower states, in the DFT code (121 atoms): 24 s on one H100.", "HSE06 saddle search and search for lower states, in the DFT code (121 atoms): 39 s on one H100.", "PBEsol relaxation and search for lower states of the perfect supercell, in the DFT code (120 atoms): 75 s on 8 vCPUs (AMD EPYC).", "PBEsol relaxation and search for lower states, in the DFT code (121 atoms): 144 s on 8 vCPUs (AMD EPYC 9755).", "PBEsol saddle search and search for lower states, in the DFT code (121 atoms): 174 s on 8 vCPUs (AMD EPYC 9755)."]}